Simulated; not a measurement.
{"formula": "Ag4NiF6", "space_group": "P4/mnc", "property": "magnetic ordering temperature, exchange couplings and magnons", "method": {"name": "r²SCAN+U (U = 2.4 eV on Ni) fit to collinear orders' energies, with a classical Monte Carlo", "program": "The DFT code and UppASD 6.0.2", "known_error": "On oxides and fluorides with a U it was mostly too low, and came within a quarter of the measured ordering temperature for 7 of 9 in our first test but only 1 of 11 in a second, where it gave 0.1 to 2 times the measured one, and it was far too high for a ferromagnetic iodide."}, "notes": ["These values belong to the calculated collinear order, which may well not be the real one, and another order would have others.", "The couplings are from the energies of collinear orders, with the relaxed crystal held. 13 runs were made, in cells of up to 44 atoms. The k-meshes have 16 to 36 points.", "The model leaves out anisotropy, which can hold a collinear order against a small gain.", "The Curie–Weiss temperature is much rougher than an ordering temperature, and can have the wrong sign where couplings compete.", "A coupling's neighbours are the number of such pairs that an atom of its first site has, on average.", "With the same couplings, quantum spins S would have mean-field and Curie–Weiss temperatures (S + 1)/S times as large as these classical ones.", "With a U the couplings and magnons may still be too strong. Classical spins order too low, which can hide that in the temperature.", "The remaining notes are on the crystal's structure and ground state.", "In our tests on five chlorides and bromides, the gap in r²SCAN with a U was up to 1.5 eV too narrow. We have tested no fluoride, whose gap may be several eV too narrow.", "r²SCAN+U can choose the wrong magnetic order, or give one to a crystal that really has none."], "caution": "Some of these results are doubtful; see the notes after them.", "values": {"curie_temperature_K": null, "mean_field_temperature_K": null, "curie_weiss_temperature_K": -0.92, "model_keeps_the_order": false, "magnon_bandwidth_meV": null, "mean_spins_with_what_they_induce_μB": {"Ni": 2.0}, "chief_couplings": [{"pair": "Ni–Ni", "distance_Å": 5.83, "neighbours": 8, "J_meV": -0.01}, {"pair": "Ni–Ni", "distance_Å": 6.53, "neighbours": 4, "J_meV": -0.02}, {"pair": "Ni–Ni", "distance_Å": 7.13, "neighbours": 2, "J_meV": -0.05}, {"pair": "Ni–Ni", "distance_Å": 9.23, "neighbours": 4, "J_meV": 0.0}]}, "structure": {"cell": {"a": 6.529, "c": 7.132}, "sites": [["Ag", "8g", 0.1515, 0.6515, 0.25], ["Ni", "2a", 0, 0, 0], ["F", "4e", 0, 0, 0.2771], ["F", "8h", 0.1019, 0.2927, 0]], "relaxed_in": "r²SCAN+U (U = 2.4 eV on Ni)", "starting_structure": "a calculated one from the Alexandria database"}, "ground_state": {"method": "r²SCAN+U", "program": "dft", "energy_above_hull_meV_per_atom": 51, "magnetic_order": "ferromagnetic", "kind_of_order_is_decided_in_this_method": false}, "notes_on_the_results": {"notes": ["They are fitted to E = −Σ J e·e over pairs of unit vectors, so a positive J favours parallel spins. There are 4 couplings, out to 9.2 Å, which take in those of longer bonds. The fit misses the energies by 0.00 meV per spin, where those energies span 0.20 meV per spin. One of the orders lies 0.20 meV per spin below the calculated order.", "All of one atom's couplings add up to: Ni −0.24 meV.", "Cooled in UppASD, the model ends in another collinear order, 0.20 meV per spin below this order. In that state the Ni–Ni pairs at 6.53 Å that are parallel in this order have a mean cosine of −1.00, and the Ni–Ni pairs at 7.13 Å that are parallel in this order have a mean cosine of −1.00.", "In a classical Monte Carlo (UppASD) the cooled state orders at 0.39 K, against 0.60 K in mean field. Since that state isn't the collinear order that was calculated, neither of its temperatures is given as a value.", "The remaining notes are on the crystal's structure and ground state.", "The magnetic order is undecided, since the lowest states are too close to rank with confidence."]}, "run_times": {"this_property": ["r²SCAN+U single point, 6 runs (44 atoms, spin-polarised): from 20 s to 1.9 min (both of those: 18 k-points) on 16 vCPUs (Intel Xeon), summing to 4.5 min.", "r²SCAN+U single point, 7 runs (spin-polarised): from 27 s (22 atoms, 36 k-points) to 2.3 min (44 atoms, 16 k-points) on 4 vCPUs (Intel Xeon), summing to 7.9 min.", "UppASD, classical Heisenberg Monte Carlo temperature scan with the model's ground state (2 spins and 18 couplings per cell, supercells of some thousands of spins): 35 s on 16 vCPUs (AMD EPYC).", "Together these used 1.9 vCPU-hours."]}}